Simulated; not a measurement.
{"material": "amorphous Si₂₂Ge₂₀Te₅₈", "family": "selector and phase-change alloys", "design": {"base": "Te", "second": "Si", "second_percent": 22, "third": "Ge", "third_percent": 20, "fourth": null, "fourth_percent": 0}, "nominal_atomic_percent": {"Ge": 20.0, "Si": 22.0, "Te": 58.0}, "method": "One cell of this glass, which learned potentials quenched from the melt and DFT then relaxed. One cell's values scatter about the glass's. The melts were cooled under a load, which was chosen to bring six trial glasses near their measured densities. So fast a quench leaves more disorder than a real glass has, and the composition may really crystallise or unmix. VASP then calculated the cells in r²SCAN+rVV10 at one k-point, without spin. A learned potential proposes how the ions follow a strain or a field, and directions in which it slides are pinned. That can leave one cell's modulus a fifth too high. The moduli are Voigt's averages, an upper bound. Neighbours are counted within 0.4 Å of the sum of their covalent radii but not across four-membered rings, and their means are over the atoms. The mean bond length averages each kind of bond's median. The formation energy is from the elements' crystals and molecules, with no correction. The electrons' responses are plain r²SCAN's. The spectrum is of independent electrons on a finer mesh, with the empty bands raised by HSE06's shift. Tauc's line is fitted where α is 100,000 to 400,000 per cm. The index is at 1550 nm, from that spectrum alone. The index leaves out the defects' absorption, below the Tauc gap or under 0.25 eV in r²SCAN. A nearly gapless cell's index can be a fifth from the others'.", "check_against_measurements": {"summary": "Against measurements on chalcogenide films and glasses, this method's mean error, and its root-mean-square error in a change, were: density 3% low and 4% (32 cases, and 1 with no value); Young's modulus 14% low and 20% (32 cases); index 7% high and 11% (18 cases); dielectric constant κ 4% high and 24% (8 cases, and 2 with no value); Tauc gap 22% low and 29% (27 cases). Over amorphous materials of all sorts, they were 1% high and 2% for 50 bond lengths, and 1% high and 13% for 53 coordination numbers. Between like materials the Tauc gap did no better than predicting no change. There were too few cases to judge dielectric constant κ. No formation energy or thermal conductivity was compared.", "properties": {"density": {"bar": "met", "least_change_taken_as_resolved": "10%"}, "Young's modulus": {"bar": "missed, with an error in a change of 20%, against a bar of 13% and 44% for predicting no change", "least_change_taken_as_resolved": "22%"}, "refractive index": {"bar": "missed, with an error in a change of 11%, against a bar of 3.5% and 22% for predicting no change", "least_change_taken_as_resolved": "13%"}, "mean bond length": {"bar": "missed, with an error in a change of 2.7% among films, against a bar of 2% and 22% for predicting no change", "least_change_taken_as_resolved": "4%"}, "mean coordination number": {"bar": "missed, with an error in a change of 13% (15% among films), against a bar of 10% and 69% for predicting no change", "least_change_taken_as_resolved": "17%"}}, "failed": {"Tauc gap, between like materials": "an error in a change of 29%, against a bar of 9% and 24% for predicting no change"}}, "atoms_in_the_cell": {"Ge": 20, "Si": 22, "Te": 58}, "density_g_per_cm3": 4.801, "youngs_modulus_gpa": 23.559, "mean_coordination": 2.8, "mean_bond_length_angstrom": 2.575, "formation_energy_ev_per_atom": 0.046, "bulk_modulus_gpa": 15.737, "shear_modulus_gpa": 9.42, "failures": [], "structure_from_the_learned_potential": {"cubic_cell_side_angstrom": 14.841, "positions_angstrom": {"Ge": [[1.849, 13.213, 4.784], [9.166, 1.277, 8.345], [11.824, 3.659, 11.229], [13.77, 9.512, 14.455], [1.705, 5.874, 7.947], [4.533, 9.223, 7.777], [1.113, 6.667, 0.583], [12.012, 4.505, 2.297], [1.331, 1.758, 7.096], [3.118, 14.838, 11.435], [13.361, 13.702, 8.554], [9.249, 3.76, 8.262], [3.568, 4.183, 7.548], [1.456, 10.403, 2.821], [12.354, 4.402, 6.497], [14.547, 12.287, 13.122], [6.221, 10.685, 6.786], [7.129, 12.468, 8.189], [1.064, 13.419, 11.395], [11.303, 8.166, 5.336]], "Si": [[2.317, 0.89, 9.145], [6.432, 0.181, 13.8], [8.621, 11.285, 3.928], [3.065, 8.927, 5.884], [11.418, 1.436, 5.042], [0.515, 13.737, 1.054], [6.154, 9.917, 10.965], [13.417, 11.279, 11.161], [3.166, 1.621, 0.614], [8.0, 9.664, 5.597], [4.624, 9.276, 4.139], [3.363, 3.912, 1.309], [14.526, 7.713, 11.142], [5.196, 6.428, 1.131], [5.161, 7.158, 8.798], [7.221, 9.2, 14.557], [13.939, 5.651, 14.268], [9.433, 2.446, 4.348], [9.091, 13.511, 4.747], [8.383, 3.205, 11.744], [10.615, 10.348, 3.172], [9.099, 11.831, 0.092]], "Te": [[0.504, 11.59, 9.509], [3.829, 8.542, 1.813], [6.68, 2.673, 13.574], [11.399, 11.616, 1.146], [10.264, 7.874, 2.959], [5.152, 9.852, 13.315], [7.1, 7.64, 10.326], [14.457, 8.567, 2.093], [9.517, 12.693, 7.119], [12.103, 7.34, 14.398], [13.461, 14.311, 14.329], [1.138, 8.729, 12.912], [14.507, 12.434, 3.046], [3.202, 6.483, 10.176], [11.347, 14.124, 3.782], [11.762, 1.283, 7.57], [14.675, 7.763, 8.635], [8.035, 11.587, 10.503], [1.902, 12.029, 14.625], [6.737, 7.93, 4.256], [2.172, 6.648, 5.41], [5.061, 0.022, 1.093], [13.267, 2.825, 4.117], [3.183, 2.627, 5.506], [12.217, 10.603, 5.078], [5.686, 5.534, 6.947], [14.393, 5.264, 11.774], [14.719, 0.654, 10.192], [9.858, 1.306, 10.964], [3.272, 13.696, 7.838], [7.188, 11.069, 1.665], [13.373, 6.703, 5.476], [9.946, 4.818, 12.822], [14.759, 14.696, 6.01], [5.455, 13.776, 11.837], [5.443, 4.458, 2.678], [11.16, 5.308, 9.103], [11.727, 13.04, 10.917], [7.571, 0.705, 4.545], [8.844, 14.265, 14.333], [1.338, 4.746, 2.498], [3.951, 10.542, 9.933], [3.728, 5.445, 14.13], [9.654, 3.173, 1.988], [13.175, 3.377, 0.085], [14.721, 3.84, 7.997], [2.165, 1.794, 13.154], [1.123, 10.533, 5.651], [1.432, 0.864, 2.311], [5.848, 14.717, 7.849], [9.242, 9.917, 13.252], [3.643, 2.868, 9.821], [9.13, 4.576, 5.713], [9.476, 8.335, 7.188], [7.1, 4.077, 9.754], [12.321, 9.041, 11.028], [5.112, 11.753, 4.663], [7.542, 6.805, 0.264]]}}, "structure_relaxed_by_dft": {"cubic_cell_side_angstrom": 14.852, "positions_angstrom": {"Ge": [[2.497, 13.44, 5.321], [9.073, 1.266, 8.312], [11.789, 3.603, 11.164], [13.712, 9.484, 14.329], [1.656, 5.918, 7.884], [4.54, 9.369, 7.935], [0.846, 6.435, 0.727], [12.07, 4.46, 2.369], [1.328, 1.732, 7.059], [3.046, 14.837, 11.377], [13.349, 13.686, 8.45], [9.183, 3.751, 8.155], [3.558, 4.257, 7.44], [1.614, 10.699, 2.627], [12.448, 4.26, 6.467], [14.501, 12.24, 12.977], [6.313, 10.757, 6.937], [7.307, 12.59, 8.221], [0.986, 13.379, 11.254], [11.336, 8.01, 5.354]], "Si": [[2.363, 0.948, 9.129], [6.388, 0.238, 13.826], [8.741, 11.23, 4.004], [3.121, 9.111, 6.002], [11.398, 1.359, 5.065], [0.378, 13.696, 0.916], [6.174, 10.002, 11.099], [13.349, 11.181, 11.066], [3.023, 1.62, 0.503], [8.059, 9.669, 5.698], [4.737, 9.387, 4.308], [3.208, 3.871, 1.361], [14.517, 7.693, 11.071], [5.085, 6.538, 1.346], [5.089, 7.264, 8.899], [7.254, 9.168, 14.646], [13.879, 5.513, 14.165], [9.403, 2.351, 4.337], [9.133, 13.455, 4.739], [8.376, 3.245, 11.738], [10.706, 10.324, 3.189], [9.068, 11.839, 0.139]], "Te": [[0.444, 11.532, 9.406], [3.834, 8.718, 2.016], [6.709, 2.727, 13.626], [11.408, 11.662, 1.15], [10.296, 7.844, 2.944], [5.216, 10.03, 13.482], [6.988, 7.654, 10.534], [14.713, 8.683, 1.963], [9.691, 12.68, 7.122], [12.148, 7.227, 14.592], [13.393, 14.308, 14.142], [1.108, 8.736, 12.865], [14.369, 12.339, 2.858], [3.047, 6.596, 10.149], [11.364, 14.09, 3.759], [11.725, 1.257, 7.605], [14.483, 7.664, 8.553], [8.109, 11.586, 10.536], [1.874, 12.053, 14.532], [6.829, 8.012, 4.208], [2.187, 6.897, 5.377], [4.944, 0.079, 1.063], [13.316, 2.647, 4.104], [3.183, 2.623, 5.429], [12.396, 10.394, 5.05], [5.664, 5.737, 6.985], [14.418, 5.222, 11.713], [14.656, 0.621, 10.147], [9.794, 1.303, 10.913], [3.454, 13.641, 7.95], [7.255, 10.993, 1.794], [13.45, 6.573, 5.411], [9.972, 4.841, 12.805], [0.043, 14.609, 5.979], [5.46, 13.881, 11.833], [5.346, 4.393, 2.656], [11.184, 5.228, 9.009], [11.645, 12.935, 10.83], [7.563, 0.537, 4.317], [8.787, 14.281, 14.369], [1.222, 4.685, 2.678], [3.932, 10.632, 10.14], [3.311, 5.751, 14.397], [9.711, 3.128, 1.99], [13.212, 3.287, 0.109], [14.716, 3.753, 8.008], [2.212, 1.94, 13.006], [1.362, 10.862, 5.569], [1.359, 0.761, 2.204], [6.109, 0.044, 8.004], [9.263, 9.849, 13.335], [3.889, 2.857, 9.623], [8.902, 4.485, 5.599], [9.508, 8.288, 7.245], [7.137, 4.196, 9.758], [12.262, 8.921, 11.126], [5.296, 11.871, 4.761], [7.384, 6.734, 0.316]]}}, "run_times": ["melt and quench on a learned NEP in LAMMPS, and an anneal on PET-MAD-S 1.6, 6 runs (100 atoms): 959 to 1,155 s each on 4 vCPUs (AMD EPYC).", "r²SCAN+rVV10 relaxation in VASP, 6 runs (100 atoms): 499 to 1,555 s each on 16 vCPUs (AMD EPYC, Intel Xeon).", "r²SCAN response to a field in VASP, 4 runs (100 atoms): 1,399 to 2,184 s each on 16 vCPUs (Intel Xeon).", "r²SCAN+rVV10 force constants in VASP, 4 runs (100 atoms): 465 to 841 s each on 16 vCPUs (AMD EPYC, Intel Xeon).", "r²SCAN+rVV10 elastic constants in VASP, 6 runs (100 atoms): 906 to 1,531 s each on 16 vCPUs (AMD EPYC, Intel Xeon).", "HSE06 levels in VASP, 4 runs (100 atoms): 129 to 204 s each on 16 vCPUs (AMD EPYC, Intel Xeon).", "r²SCAN optical spectrum in VASP, 4 runs (100 atoms): 478 to 591 s each on 16 vCPUs (AMD EPYC, Intel Xeon)."]}